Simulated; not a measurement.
{"series": "Guests put into the same voids of amorphous Hf₄₁Si₁₁N₄₈, in which only the guest changes", "guest": "V", "host": "amorphous Hf₄₁Si₁₁N₄₈", "what": "One extra V atom, put in turn into each cell's roomiest void and the roomiest that lies 4.5 Å or more from that, and the lowest way that was found out of the place in which it comes to rest. That can be the site of a host atom, which it has pushed away. These are single hops, often uphill or with neighbours moving too, and not a path across the film.", "method": "Plane-wave PAW DFT in our DFT code, in neutral cells at the host's own lattice, with a Gaussian smearing of 0.1 eV and no vibrational terms. r²SCAN relaxed the atoms to about 0.025 eV/Å, and ran climbing-image elastic bands to 0.06, at the one k-point (¼, ¼, ¼) and without the program's default test that a top has only one unstable direction. Its energies are single points with a search for lower electronic states, on a shifted 2×2×2 mesh, with a smooth cutoff centred on 510 eV, and are extrapolated to no smearing. PBEsol and RPBE have the same structures, scaled to the host's volume in that functional, with no relaxation or search of their own, so a very low barrier can come out negative. They start from r²SCAN's state, or for a foreign guest from V to Ni afresh, with a moment on it.", "search": "The learned potential PET-MAD-S 1.6 let the guest fall, up to six times, to any lower state that it found within 2 Å or behind a barrier under 0.3 eV. It then pulled it in up to 16 directions until it rested in a well 2 Å or more away, and relaxed up to six of those paths. r²SCAN ran up to four of the lowest. From r²SCAN's start, another learned potential then made bands to up to 32 points around the guest, and r²SCAN ran up to three of the lowest. Where r²SCAN met a lower start, both searches proposed again from there, for up to six rounds in all. r²SCAN's lowest band from the last start that moves the guest 1.8 Å or more is given, with any that ends in a well preferred.", "definitions": "The solution energy is the cell's with the guest, less the host's and that of an atom of the guest's element. Where the host relaxed to a lower state once the guest was taken out, that state is the reference (host_settled_by_eV). The barrier is the path's top over its start, and the top over the element is the sum of those two. Any settling of the glass along the path counts in its top and end. An element's reference is its crystal, relaxed in each functional: body-centred cubic V. A rate is (kT/h) exp(−barrier/kT), with that prefactor assumed, for a guest that is already at the start. It ignores the hop back, and so is no rate of diffusion. Neighbours lie within 0.45 Å of the sum of the two covalent radii. Charges and volumes are Bader's, and are null where the program warned of unstable basins at or beside the guest, and for Be, whose charges proved erratic. Moments are Hirshfeld's, and in a host that is otherwise no magnet a small one on the cell alone may be an artefact. atoms_near lists those within 3.6 Å of the guest, by their x, y and z from it in Å. band is at the one k-point, and gives each image's distance of the guest from its start in Å, and its energy in eV. Of the other bands, an unfinished one was usually stopped as too high, so its top is no saddle, and one to no well ends under 0.05 eV below its top. band's_warnings are the program's own codes. estimated_change_at_a_relaxed_volume_eV comes from the pressures and the bulk modulus, and isn't included in any value.", "lab_check": "This missed its check. It rests on three loose measurements of Cu's activation energy, with a mark of 25% on average. The last probably includes the energy of solution, and our mean top over the element is 58% under it. We found no value that we could use for amorphous Ta–N, Ta–Si–N, Ti–Si–N, W–N or a carbide. In 32 scored cases in metallic glasses the same barrier was on average 53% off, and too low in all. So these single hops' barriers and rates shouldn't be taken for those of long-range diffusion. No solution energy was checked.", "known_errors": "Sites differ, so in nitrides and carbides a case's mean solution energy has a standard error of about 0.24 eV (34% of its typical size), and its mean barrier one of 0.23 eV (18%). In other hosts those are 0.16 eV (26%) and 0.18 eV (16%). A missed path leaves a barrier too high, and a missed site leaves a solution energy too high and usually its barrier too low. A settling of the glass that no run exposed counts as binding, and leaves a solution energy too low. The later rounds of the search lowered the first round's top by over 0.1 eV in 161 of 791 voids. In 5% of hops the motion across the top is chiefly the host's, so the barrier of the guest's own step may differ. In 15 cases, a search twice as hard from another seed moved 90 solution energies by a mean of 0.24 eV (31% of their mean size): 22 down and 14 up by over 0.1 eV, and at worst by 2.0. It moved 88 barriers by a mean of 0.29 eV (22% of their mean size): 22 down and 24 up by over 0.1 eV, and at worst by 2.5. It moved those 15 cases' mean barriers by a mean of 0.16 eV (12% of their mean size). Going from the one k-point to the mesh moved 1309 barriers of voids and vacancies by a mean of 0.05 eV (5% of their mean size), and a 3×3×3 mesh then moved 16 voids' barriers by a mean of 0.02 eV (1% of their mean size). VASP's r²SCAN, on the same structures, differed from 23 barriers by a mean of 0.005 eV (0.5% of their mean size). The test of a top's order left 13 voids' barriers unchanged, 12 of them in metallic glasses. Three more, in trial cells of nitrides, gave no comparison, as the repeat found a lower start. No larger cell was tried.", "the_host": {"cells": "3 periodic cells with no surface, chosen from four or five for a low energy and no strong Bragg peak, though so small a cell can be partly ordered or demixed. Learned potentials quenched them from the melt (NEP89, under 1 GPa, at about 600 K/ps; PET-MAD-S 1.6 at about 300 K/ps), with springs to keep hot anions from pairing. The learned PET-MAD-S 1.6 annealed each briefly and kept whichever of 430 or more local disturbances, swaps of unlike atoms among them, lowered it, and r²SCAN relaxed it to about zero stress. Such a glass can still settle further, and a deposited film can be more porous, less pure or crystalline.", "atoms_in_a_cell": {"Hf": 46, "N": 54, "Si": 12}, "in_r²SCAN_without_spin": {"density_g_cm3": 9.89, "one_cell's_rough_bulk_modulus_GPa": 170, "states_at_the_Fermi_level_per_eV_and_atom": 0.15, "mean_Bader_charges_e": {"Hf": 2.19, "N": -1.85, "Si": -0.09}}}, "over_the_voids": {"solution_energy_eV": {"count": 6, "mean": {"r²SCAN": 0.36, "PBEsol": 0.37, "RPBE": 0.64}, "r²SCAN's_range": [-0.19, 1.14], "r²SCAN's_standard_error": 0.22, "methods'_agreement_beyond_0.05_eV": {"on_each_member's_sign": {"agree": 3, "disagree": 3}, "on_each_pair's_order": {"agree": 13, "disagree": 2}}}, "barrier_eV": {"count": 6, "mean": {"r²SCAN": 1.26, "PBEsol": 1.23, "RPBE": 1.26}, "r²SCAN's_range": [0.67, 1.68], "r²SCAN's_standard_error": 0.18, "methods'_agreement_beyond_0.05_eV": {"on_each_member's_sign": {"agree": 6, "disagree": 0}, "on_each_pair's_order": {"agree": 11, "disagree": 1, "too_close_to_tell": 3}}}, "top_over_the_element_eV": {"count": 6, "mean": {"r²SCAN": 1.62, "PBEsol": 1.6, "RPBE": 1.9}, "r²SCAN's_range": [1.02, 2.22], "r²SCAN's_standard_error": 0.18, "methods'_agreement_beyond_0.05_eV": {"on_each_member's_sign": {"agree": 6, "disagree": 0}, "on_each_pair's_order": {"agree": 12, "disagree": 3}}}}, "voids": [{"cell": 1, "solution_energy_eV": {"r²SCAN": 0.36, "PBEsol": 0.47, "RPBE": 0.54}, "barrier_eV": {"r²SCAN": 0.67, "PBEsol": 0.39, "RPBE": 0.81}, "top_over_the_element_eV": {"r²SCAN": 1.02, "PBEsol": 0.86, "RPBE": 1.35}, "end_over_start_eV": {"r²SCAN": 0.2, "PBEsol": -0.15, "RPBE": 0.43}, "log10_of_the_hop's_rate_per_s": {"100 °C": {"r²SCAN": 3.9, "PBEsol": 7.6, "RPBE": 1.9, "spread": 5.7}, "400 °C": {"r²SCAN": 8.2, "PBEsol": 10.2, "RPBE": 7.1, "spread": 3.1}}, "in_r²SCAN": {"start's_distance_from_the_void_Å": 3.6, "at_the_start": {"neighbours": {"Hf": {"count": 7, "shortest_Å": 2.6, "mean_Å": 2.95}, "N": {"count": 4, "shortest_Å": 1.93, "mean_Å": 2.07}, "Si": {"count": 1, "shortest_Å": 2.62, "mean_Å": 2.62}}, "charge_e": 1.16, "volume_Å³": 10.1, "moment_μB": 1.0, "cell's_moment_μB": 1.2, "moment's_size_in_each_method_μB": {"r²SCAN": 1.0, "PBEsol": 0.4, "RPBE": 0.7}, "atoms_near": "N -0.48 -1.16 1.46; N -1.21 -0.82 -1.43; N -1.39 1.47 0.57; N 1.60 -1.52 -0.09; Hf -0.45 -2.54 -0.25; Si 1.65 1.13 -1.69; Hf 0.53 2.66 0.33; Hf -2.22 1.29 -1.28; Hf 2.85 0.28 0.42; Hf 1.41 -1.89 2.06; Hf -0.14 -0.21 -3.16; Hf -1.26 1.32 2.68; N 2.59 -0.26 2.43"}, "host_atoms_displaced_over_1_Å_at_the_start": {"N": 1}, "rise_in_the_cell's_pressure_on_insertion_GPa": 0.94, "estimated_change_at_a_relaxed_volume_eV": {"solution_energy": -0.03, "barrier": 0.02}, "at_the_top": {"neighbours": {"Hf": {"count": 8, "shortest_Å": 2.74, "mean_Å": 3.11}, "N": {"count": 4, "shortest_Å": 1.96, "mean_Å": 2.22}}, "charge_e": 1.08, "volume_Å³": 13.0, "moment_μB": 2.1, "cell's_moment_μB": 1.1, "moment's_size_in_each_method_μB": {"r²SCAN": 2.1, "PBEsol": 1.6, "RPBE": 1.9}, "atoms_near": "N -0.89 1.74 0.02; N 0.18 -2.00 0.55; N -0.42 -0.53 -2.09; N -1.61 -0.03 2.08; Hf 0.93 -2.06 -1.56; Hf -1.37 1.52 -2.01; Hf -0.63 1.80 2.28; Hf 1.20 2.73 -0.25; Hf -0.74 -1.82 2.51; Si 2.20 1.10 -2.09; Hf -3.10 0.76 0.54; Hf 2.21 -1.96 1.38; N 2.75 -1.65 -0.59; N -3.05 0.22 -1.48"}, "moving_most_across_the_top": "the guest", "at_the_end": {"neighbours": {"Hf": {"count": 6, "shortest_Å": 2.75, "mean_Å": 2.95}, "N": {"count": 5, "shortest_Å": 2.06, "mean_Å": 2.15}}, "charge_e": 1.35, "volume_Å³": 11.3, "moment_μB": 1.9, "cell's_moment_μB": 2.2, "moment's_size_in_each_method_μB": {"r²SCAN": 1.9, "PBEsol": 1.3, "RPBE": 1.6}}, "jump_Å": 2.02, "neighbours_left_behind": 6, "other_atoms_that_moved_over_1_Å": ["N 1.0"], "band": [[0.0, 0.0], [0.1, 0.17], [0.3, 0.5], [0.3, 0.32], [1.1, 0.74], [1.6, 0.5], [2.0, 0.31]], "other_bands'_tops_eV": ["0.74", "1.20 (unfinished)", "1.29 (unfinished)"], "moved_with_spin": true, "rise_in_the_cell's_pressure_from_start_to_top_GPa": -0.45}}, {"cell": 1, "solution_energy_eV": {"r²SCAN": -0.14, "PBEsol": 0.0, "RPBE": 0.32}, "barrier_eV": {"r²SCAN": 1.43, "PBEsol": 1.3, "RPBE": 1.2}, "top_over_the_element_eV": {"r²SCAN": 1.29, "PBEsol": 1.3, "RPBE": 1.52}, "end_over_start_eV": {"r²SCAN": 1.28, "PBEsol": 1.05, "RPBE": 0.99}, "log10_of_the_hop's_rate_per_s": {"100 °C": {"r²SCAN": -6.4, "PBEsol": -4.7, "RPBE": -3.3, "spread": 3.1}, "400 °C": {"r²SCAN": 2.4, "PBEsol": 3.4, "RPBE": 4.2, "spread": 1.8}}, "in_r²SCAN": {"start's_distance_from_the_void_Å": 0.3, "at_the_start": {"neighbours": {"Hf": {"count": 7, "shortest_Å": 2.85, "mean_Å": 3.01}, "N": {"count": 5, "shortest_Å": 2.13, "mean_Å": 2.25}, "Si": {"count": 1, "shortest_Å": 2.54, "mean_Å": 2.54}}, "charge_e": 1.28, "volume_Å³": 10.0, "moment_μB": 2.0, "cell's_moment_μB": 2.5, "moment's_size_in_each_method_μB": {"r²SCAN": 2.0, "PBEsol": 1.4, "RPBE": 1.8}, "atoms_near": "N -1.53 -0.77 1.26; N -1.49 0.42 -1.58; N 0.17 -2.06 -0.80; N -0.81 2.14 0.30; N 1.55 0.39 1.73; Si 1.97 0.97 -1.28; Hf 1.15 2.42 0.99; Hf -2.69 1.01 0.26; Hf -0.34 2.13 -1.94; Hf -1.67 -1.61 -1.80; Hf -0.05 -0.02 3.06; Hf 2.27 -2.21 -0.30; Hf -0.58 -3.02 0.96; N 1.16 -2.59 2.08"}, "host_atoms_displaced_over_1_Å_at_the_start": {}, "rise_in_the_cell's_pressure_on_insertion_GPa": 0.51, "estimated_change_at_a_relaxed_volume_eV": {"solution_energy": -0.01, "barrier": -0.02}, "at_the_top": {"neighbours": {"Hf": {"count": 5, "shortest_Å": 2.7, "mean_Å": 2.98}, "N": {"count": 2, "shortest_Å": 2.03, "mean_Å": 2.07}, "Si": {"count": 2, "shortest_Å": 2.4, "mean_Å": 2.4}}, "charge_e": 0.89, "volume_Å³": 12.6, "moment_μB": 2.2, "cell's_moment_μB": 3.8, "moment's_size_in_each_method_μB": {"r²SCAN": 2.2, "PBEsol": 1.3, "RPBE": 1.9}, "atoms_near": "N -0.37 -1.74 0.99; N -1.96 0.74 0.23; Si 1.68 -0.06 -1.71; Si 1.62 1.72 0.45; Hf -2.35 -1.33 0.07; N -1.47 -1.62 -1.70; Hf -0.97 2.60 0.06; Hf 0.41 -2.63 -1.28; Hf 1.73 -1.84 1.60; Hf -0.76 -0.51 -3.34"}, "moving_most_across_the_top": "the guest", "at_the_end": {"neighbours": {"Hf": {"count": 6, "shortest_Å": 2.61, "mean_Å": 3.02}, "N": {"count": 3, "shortest_Å": 2.07, "mean_Å": 2.12}, "Si": {"count": 2, "shortest_Å": 2.39, "mean_Å": 2.42}}, "charge_e": 0.96, "volume_Å³": 11.5, "moment_μB": 1.9, "cell's_moment_μB": 2.2, "moment's_size_in_each_method_μB": {"r²SCAN": 1.9, "PBEsol": 0.9, "RPBE": 1.3}}, "jump_Å": 2.22, "neighbours_left_behind": 7, "other_atoms_that_moved_over_1_Å": [], "band": [[0.0, 0.0], [0.1, 0.1], [0.5, 0.84], [1.0, 1.17], [1.4, 0.99], [1.6, 0.89], [1.7, 1.16], [2.0, 1.42], [2.2, 1.26], [2.2, 1.23]], "band's_warnings": ["neb_electronic_states", "neb_end_point"], "other_bands'_tops_eV": ["1.42", "1.53 (unfinished)", "1.59 (unfinished)", "1.91 (unfinished)", "1.85 (unfinished)"], "moved_with_spin": true, "rise_in_the_cell's_pressure_from_start_to_top_GPa": 0.53}}, {"cell": 2, "solution_energy_eV": {"r²SCAN": 0.81, "PBEsol": 1.02, "RPBE": 1.38}, "barrier_eV": {"r²SCAN": 1.41, "PBEsol": 1.66, "RPBE": 1.27}, "top_over_the_element_eV": {"r²SCAN": 2.22, "PBEsol": 2.68, "RPBE": 2.65}, "end_over_start_eV": {"r²SCAN": 1.17, "PBEsol": 1.38, "RPBE": 0.88}, "log10_of_the_hop's_rate_per_s": {"100 °C": {"r²SCAN": -6.2, "PBEsol": -9.5, "RPBE": -4.3, "spread": 5.2}, "400 °C": {"r²SCAN": 2.6, "PBEsol": 0.8, "RPBE": 3.6, "spread": 2.8}}, "in_r²SCAN": {"start's_distance_from_the_void_Å": 0.7, "at_the_start": {"neighbours": {"Hf": {"count": 8, "shortest_Å": 2.72, "mean_Å": 3.07}, "N": {"count": 4, "shortest_Å": 1.93, "mean_Å": 2.11}}, "charge_e": 0.91, "volume_Å³": 14.4, "moment_μB": 2.0, "cell's_moment_μB": 2.9, "moment's_size_in_each_method_μB": {"r²SCAN": 2.0, "PBEsol": 1.5, "RPBE": 1.8}, "atoms_near": "N 1.16 -1.54 -0.17; N -1.24 1.28 -1.04; N 1.75 1.16 -0.49; N -1.88 -1.26 0.00; Hf -2.46 0.38 1.08; Hf -1.75 -0.39 -2.35; Hf 2.82 -0.06 0.95; Hf 0.61 1.87 -2.25; Hf 1.24 -1.54 -2.31; Hf 1.05 2.72 0.91; N 0.19 0.05 -3.16; Hf -0.54 -3.15 -0.33; N -0.72 -2.33 -2.23; N 1.96 -1.16 2.51; N 0.01 -3.03 1.79"}, "host_atoms_displaced_over_1_Å_at_the_start": {"N": 1}, "rise_in_the_cell's_pressure_on_insertion_GPa": 0.03, "estimated_change_at_a_relaxed_volume_eV": {"solution_energy": 0.0, "barrier": -0.02}, "at_the_top": {"neighbours": {"Hf": {"count": 7, "shortest_Å": 2.57, "mean_Å": 2.91}, "N": {"count": 4, "shortest_Å": 2.07, "mean_Å": 2.13}}, "charge_e": 0.77, "volume_Å³": 13.3, "moment_μB": 2.1, "cell's_moment_μB": 2.9, "moment's_size_in_each_method_μB": {"r²SCAN": 2.1, "PBEsol": 1.8, "RPBE": 1.9}, "atoms_near": "N 0.21 0.04 2.06; N 1.20 -1.67 0.41; N 1.89 1.02 -0.18; N -2.12 -0.40 0.50; Hf -0.80 -2.03 1.35; Hf 1.95 -0.60 -1.93; Hf 0.52 2.39 -1.41; Hf -0.38 2.05 1.93; Hf 2.32 -0.23 1.64; Hf -2.41 0.05 -1.56; N 0.35 -1.80 -2.26; N 1.20 1.04 -2.96; N -0.30 3.50 0.24; N -0.78 -3.46 -0.39"}, "moving_most_across_the_top": "N, 2.1 Å from the guest", "at_the_end": {"neighbours": {"Hf": {"count": 7, "shortest_Å": 2.59, "mean_Å": 2.9}, "N": {"count": 4, "shortest_Å": 2.01, "mean_Å": 2.08}}, "charge_e": 0.8, "volume_Å³": 13.0, "moment_μB": 1.9, "cell's_moment_μB": 2.9, "moment's_size_in_each_method_μB": {"r²SCAN": 1.9, "PBEsol": 1.6, "RPBE": 1.8}}, "jump_Å": 2.5, "neighbours_left_behind": 8, "other_atoms_that_moved_over_1_Å": ["N 1.2"], "band": [[0.0, 0.0], [0.4, 0.13], [1.1, 0.41], [1.5, 0.5], [1.6, 0.58], [1.6, 0.2], [1.6, 0.53], [1.9, 1.12], [2.1, 1.37], [2.3, 1.45], [2.5, 1.17]], "other_bands'_tops_eV": ["1.49", "1.64", "1.64", "1.64 (unfinished)", "1.64 (unfinished)", "1.70 (unfinished)"], "proposed_paths_that_gave_no_band": 1, "moved_with_spin": true, "rise_in_the_cell's_pressure_from_start_to_top_GPa": 0.85}}, {"cell": 2, "took_the_site_of_a_host_atom": "Si", "solution_energy_eV": {"r²SCAN": 1.14, "PBEsol": 0.97, "RPBE": 0.97}, "barrier_eV": {"r²SCAN": 0.74, "PBEsol": 0.95, "RPBE": 1.05}, "top_over_the_element_eV": {"r²SCAN": 1.88, "PBEsol": 1.91, "RPBE": 2.03}, "end_over_start_eV": {"r²SCAN": -1.08, "PBEsol": -1.05, "RPBE": -0.75}, "log10_of_the_hop's_rate_per_s": {"100 °C": {"r²SCAN": 2.9, "PBEsol": 0.1, "RPBE": -1.3, "spread": 4.2}, "400 °C": {"r²SCAN": 7.6, "PBEsol": 6.1, "RPBE": 5.3, "spread": 2.3}}, "in_r²SCAN": {"start's_distance_from_the_void_Å": 2.6, "at_the_start": {"neighbours": {"Hf": {"count": 7, "shortest_Å": 2.87, "mean_Å": 3.15}, "N": {"count": 3, "shortest_Å": 1.84, "mean_Å": 1.94}, "Si": {"count": 2, "shortest_Å": 2.35, "mean_Å": 2.43}}, "charge_e": 1.29, "volume_Å³": 10.0, "moment_μB": 0.5, "cell's_moment_μB": 0.8, "moment's_size_in_each_method_μB": {"r²SCAN": 0.5, "PBEsol": 0.0, "RPBE": 0.0}, "atoms_near": "N 1.51 -0.85 0.62; N -1.77 0.08 0.64; N 0.51 1.76 1.00; Si 0.61 2.15 -0.73; Si -0.22 -1.49 -2.01; Hf -2.15 -1.90 0.01; Hf 2.57 1.03 1.15; Hf -0.24 1.03 -2.87; Hf 1.23 -2.81 -0.33; Hf -1.82 1.79 1.86; Hf -2.86 1.17 -1.05; N -1.78 3.06 0.19; N -0.57 -3.46 0.63"}, "host_atoms_displaced_over_1_Å_at_the_start": {"Si": 2}, "rise_in_the_cell's_pressure_on_insertion_GPa": 1.58, "estimated_change_at_a_relaxed_volume_eV": {"solution_energy": -0.07, "barrier": 0.02}, "at_the_top": {"neighbours": {"Hf": {"count": 7, "shortest_Å": 2.79, "mean_Å": 3.19}, "N": {"count": 2, "shortest_Å": 1.87, "mean_Å": 2.01}, "Si": {"count": 2, "shortest_Å": 2.34, "mean_Å": 2.5}}, "charge_e": 0.92, "volume_Å³": 13.7, "moment_μB": 2.0, "cell's_moment_μB": 2.8, "moment's_size_in_each_method_μB": {"r²SCAN": 2.0, "PBEsol": 1.6, "RPBE": 1.8}, "atoms_near": "N 1.67 -0.60 0.58; N 0.23 1.78 1.19; Si -0.35 2.28 -0.42; Si 0.04 -1.29 -2.33; Hf -2.25 -1.66 0.01; Hf 1.39 -2.59 -0.29; Hf 2.35 1.37 1.23; N -2.87 0.21 0.93; Hf -0.27 1.45 -2.79; N -0.55 -3.13 0.67; Hf -1.99 1.95 1.98; Hf -2.91 1.50 -1.09; Hf 1.96 -1.38 2.63; Si 2.45 1.86 -1.86"}, "moving_most_across_the_top": "Si, 2.7 Å from the guest", "at_the_end": {"neighbours": {"Hf": {"count": 5, "shortest_Å": 2.82, "mean_Å": 2.96}, "N": {"count": 2, "shortest_Å": 2.07, "mean_Å": 2.15}, "Si": {"count": 5, "shortest_Å": 2.42, "mean_Å": 2.62}}, "charge_e": 0.85, "volume_Å³": 10.8, "moment_μB": 1.2, "cell's_moment_μB": 1.1, "moment's_size_in_each_method_μB": {"r²SCAN": 1.2, "PBEsol": 0.5, "RPBE": 0.7}}, "jump_Å": 2.66, "neighbours_left_behind": 6, "other_atoms_that_moved_over_1_Å": ["Si 2.1", "N 1.5", "Si 1.4", "Si 1.2", "N 1.1"], "band": [[0.0, 0.0], [0.2, 0.09], [0.3, 0.55], [0.3, 0.67], [0.7, 0.36], [0.8, 0.36], [0.8, 0.29], [1.4, 0.46], [2.2, 0.08], [2.5, -0.41], [2.7, -1.1]], "other_bands'_tops_eV": ["0.73", "1.18 (unfinished)", "1.39 (unfinished)", "1.56 (unfinished)"], "moved_with_spin": true, "rise_in_the_cell's_pressure_from_start_to_top_GPa": -0.22}}, {"cell": 3, "solution_energy_eV": {"r²SCAN": -0.19, "PBEsol": -0.14, "RPBE": 0.13}, "barrier_eV": {"r²SCAN": 1.63, "PBEsol": 1.73, "RPBE": 1.61}, "top_over_the_element_eV": {"r²SCAN": 1.44, "PBEsol": 1.59, "RPBE": 1.74}, "end_over_start_eV": {"r²SCAN": 1.24, "PBEsol": 1.36, "RPBE": 1.32}, "log10_of_the_hop's_rate_per_s": {"100 °C": {"r²SCAN": -9.2, "PBEsol": -10.5, "RPBE": -8.9, "spread": 1.6}, "400 °C": {"r²SCAN": 0.9, "PBEsol": 0.2, "RPBE": 1.1, "spread": 0.9}}, "in_r²SCAN": {"start's_distance_from_the_void_Å": 0.4, "at_the_start": {"neighbours": {"Hf": {"count": 8, "shortest_Å": 2.8, "mean_Å": 3.15}, "N": {"count": 4, "shortest_Å": 2.06, "mean_Å": 2.16}, "Si": {"count": 2, "shortest_Å": 2.65, "mean_Å": 2.69}}, "charge_e": 1.09, "volume_Å³": 11.1, "moment_μB": 1.8, "cell's_moment_μB": 1.2, "moment's_size_in_each_method_μB": {"r²SCAN": 1.8, "PBEsol": 1.0, "RPBE": 1.5}, "atoms_near": "N 1.26 -0.34 -1.59; N 1.13 -1.12 1.30; N -2.05 0.18 0.79; N -0.53 -2.08 -0.91; Si 2.38 0.88 -0.77; Si -0.57 2.19 -1.53; Hf 1.94 -1.99 -0.34; Hf -0.89 -0.77 -2.63; Hf -2.37 -1.73 0.08; Hf 0.70 2.88 0.58; Hf -1.52 0.55 2.74; Hf 2.43 0.51 1.99; N -2.85 -0.16 -1.96; N -0.40 2.39 2.54; N -0.98 1.44 -3.05; Hf 0.10 -2.34 2.72"}, "host_atoms_displaced_over_1_Å_at_the_start": {"Si": 1}, "rise_in_the_cell's_pressure_on_insertion_GPa": 0.36, "estimated_change_at_a_relaxed_volume_eV": {"solution_energy": 0.0, "barrier": -0.1}, "at_the_top": {"neighbours": {"Hf": {"count": 7, "shortest_Å": 2.66, "mean_Å": 3.05}, "N": {"count": 4, "shortest_Å": 1.97, "mean_Å": 2.26}, "Si": {"count": 1, "shortest_Å": 2.6, "mean_Å": 2.6}}, "charge_e": 1.01, "volume_Å³": 12.0, "moment_μB": 2.1, "cell's_moment_μB": 2.3, "moment's_size_in_each_method_μB": {"r²SCAN": 2.1, "PBEsol": 1.2, "RPBE": 1.7}, "atoms_near": "N -0.07 -1.94 -0.33; N -0.65 1.79 0.96; N -2.40 -0.16 -0.38; N -0.36 -0.86 2.31; Si 1.59 0.44 -2.01; Hf -2.11 0.14 1.62; Hf 2.68 0.75 0.41; Hf 0.42 2.63 -0.92; Hf -2.08 -2.05 -1.07; Hf 1.19 -2.38 -1.82; Hf -0.43 -2.95 1.48; N 0.99 -0.78 -3.15; Hf 0.87 2.33 2.33; N 2.18 2.72 0.53; N 2.46 0.65 2.50"}, "moving_most_across_the_top": "the guest", "at_the_end": {"neighbours": {"Hf": {"count": 7, "shortest_Å": 2.84, "mean_Å": 3.03}, "N": {"count": 4, "shortest_Å": 1.98, "mean_Å": 2.14}, "Si": {"count": 1, "shortest_Å": 2.81, "mean_Å": 2.81}}, "charge_e": 1.27, "volume_Å³": 10.9, "moment_μB": 2.0, "cell's_moment_μB": 2.6, "moment's_size_in_each_method_μB": {"r²SCAN": 2.0, "PBEsol": 1.4, "RPBE": 1.7}}, "jump_Å": 2.4, "neighbours_left_behind": 7, "other_atoms_that_moved_over_1_Å": ["Hf 1.6"], "band": [[0.0, 0.0], [0.2, 0.19], [0.5, 0.58], [0.6, 0.94], [0.8, 1.11], [1.1, 1.28], [1.5, 1.64], [2.0, 1.55], [2.2, 1.58], [2.4, 1.25]], "other_bands'_tops_eV": ["2.13", "1.95 (unfinished)", "1.98 (unfinished)", "2.56 (unfinished)", "3.04 (unfinished)"], "moved_with_spin": true, "rise_in_the_cell's_pressure_from_start_to_top_GPa": 1.56}}, {"cell": 3, "solution_energy_eV": {"r²SCAN": 0.19, "PBEsol": -0.09, "RPBE": 0.47}, "barrier_eV": {"r²SCAN": 1.68, "PBEsol": 1.34, "RPBE": 1.64}, "top_over_the_element_eV": {"r²SCAN": 1.87, "PBEsol": 1.24, "RPBE": 2.11}, "end_over_start_eV": {"r²SCAN": 1.53, "PBEsol": 0.96, "RPBE": 1.42}, "log10_of_the_hop's_rate_per_s": {"100 °C": {"r²SCAN": -9.8, "PBEsol": -5.1, "RPBE": -9.2, "spread": 4.7}, "400 °C": {"r²SCAN": 0.6, "PBEsol": 3.1, "RPBE": 0.9, "spread": 2.5}}, "in_r²SCAN": {"start's_distance_from_the_void_Å": 1.7, "at_the_start": {"neighbours": {"Hf": {"count": 6, "shortest_Å": 2.72, "mean_Å": 3.05}, "N": {"count": 2, "shortest_Å": 1.97, "mean_Å": 2.25}, "Si": {"count": 2, "shortest_Å": 2.44, "mean_Å": 2.44}}, "charge_e": 0.61, "volume_Å³": 14.1, "moment_μB": 0.9, "cell's_moment_μB": 0.6, "moment's_size_in_each_method_μB": {"r²SCAN": 0.9, "PBEsol": 0.0, "RPBE": 0.5}, "atoms_near": "N 0.98 -1.34 -1.06; Si 1.48 1.75 -0.83; Si -2.34 0.65 0.36; N -0.21 -2.05 1.46; Hf -0.31 -0.22 2.69; Hf -1.01 1.67 -2.09; Hf -0.84 2.77 0.99; Hf 1.57 -0.22 -2.69; Si 2.67 -1.58 -0.58; Hf 0.10 -3.17 -0.36; Hf -2.40 -1.97 1.14; N 1.96 -0.49 2.71; N -2.69 2.05 -0.63; N -1.98 -2.92 -0.71"}, "host_atoms_displaced_over_1_Å_at_the_start": {"Hf": 1, "N": 1, "Si": 1}, "rise_in_the_cell's_pressure_on_insertion_GPa": -0.25, "estimated_change_at_a_relaxed_volume_eV": {"solution_energy": 0.0, "barrier": 0.0}, "at_the_top": {"neighbours": {"Hf": {"count": 7, "shortest_Å": 2.59, "mean_Å": 3.0}, "N": {"count": 5, "shortest_Å": 1.96, "mean_Å": 2.24}}, "charge_e": 1.21, "volume_Å³": 11.5, "moment_μB": 1.6, "cell's_moment_μB": 1.5, "moment's_size_in_each_method_μB": {"r²SCAN": 1.6, "PBEsol": 0.4, "RPBE": 1.1}, "atoms_near": "N 1.83 -0.19 0.68; N -1.66 1.11 -0.43; N -1.01 -1.56 1.05; N 0.71 1.62 -1.74; Hf -0.85 0.33 -2.43; N -1.51 -1.39 -1.62; Hf 1.04 -2.07 1.56; Hf -2.81 -0.63 0.13; Hf -0.27 2.91 -0.36; Hf 2.58 0.99 -1.00; Si 1.78 -0.88 -2.68; Hf -1.05 -3.13 -0.57; Hf -1.57 -0.96 3.00; N -2.82 0.49 2.17"}, "moving_most_across_the_top": "the guest", "at_the_end": {"neighbours": {"Hf": {"count": 6, "shortest_Å": 2.48, "mean_Å": 2.87}, "N": {"count": 5, "shortest_Å": 2.0, "mean_Å": 2.2}, "Si": {"count": 1, "shortest_Å": 2.83, "mean_Å": 2.83}}, "charge_e": 1.23, "volume_Å³": 10.5, "moment_μB": 0.0}, "jump_Å": 2.71, "neighbours_left_behind": 6, "other_atoms_that_moved_over_1_Å": [], "band": [[0.0, 0.0], [0.1, 0.15], [0.5, 0.62], [1.1, 0.93], [1.8, 1.44], [2.4, 1.66], [2.5, 1.63], [2.7, 1.55]], "band's_warnings": ["barrier_unreliable", "neb_electronic_states"], "other_bands'_tops_eV": ["1.80 (unfinished)", "3.06 (unfinished)", "3.63 (unfinished)", "4.64 (unfinished)", "1.79 (unfinished)"], "moved_with_spin": true, "rise_in_the_cell's_pressure_from_start_to_top_GPa": 0.13}}], "run_times": ["a search for paths on the learned potential PET-MAD-S 1.6 (113 atoms): 4,107 s on 16 vCPUs (Intel Xeon).", "r²SCAN relaxations and elastic bands in our DFT code, for a guest in a void, 15 runs (113 atoms): 89 to 379 s each on one H100.", "searches for saddles and their ends with a learned potential, and not DFT, 7 runs (113 atoms): 49 to 114 s each on one shared H100.", "searches for lower electronic states, and single points in r²SCAN, PBEsol and RPBE, in our DFT code, 9 runs (112 to 113 atoms): 42 to 159 s each on one H100.", "a search for paths on the learned potential PET-MAD-S 1.6, 2 runs (113 atoms): 1,421 to 1,693 s each on 4 vCPUs (Intel Xeon).", "r²SCAN relaxation of an element's crystal in our DFT code (1 atoms): 10 s on 8 vCPUs (AMD EPYC).", "PBEsol relaxation of an element's crystal in our DFT code (1 atoms): 8 s on 8 vCPUs (AMD EPYC).", "RPBE relaxation of an element's crystal in our DFT code (1 atoms): 8 s on 8 vCPUs (AMD EPYC)."]}